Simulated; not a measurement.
{"formula": "BaBr2", "space_group": "Pnma", "property": "relaxed structure and ground state", "method": {"name": "B3LYP", "program": "dft", "in_general": "The crystal is relaxed with density functional theory in a plane-wave PAW code, using B3LYP, a hybrid functional that was fitted to molecules, with a fifth of exact exchange, with spin. DFT starts from a learned potential's guess (PET-MAD or PET-OMat) where that lies near the starting structure, and from the starting structure too where the guess goes far. A few collinear magnetic orders are tried wherever a moment survives, and the relaxation keeps the starting symmetry unless such an order lowers it. All this is at 0 K, for perfectly ordered crystals, without zero-point energy, spin–orbit coupling, a Hubbard U or long-range dispersion forces. Here r²SCAN relaxes each crystal first and searches its magnetic orders. B3LYP then relaxes it again on a coarser k-mesh, and its energy is corrected to the usual mesh by the change that r²SCAN shows between the two. In HSE06, where we tested it, that leaves an error of about 2 meV per atom in an insulator, and up to 20 in a metal. Where both functionals give a crystal no moments and a gap of over 0.15 eV, and r²SCAN shows that the coarser mesh displaces its structure, that is corrected in the same way."}, "values": {"volume_Å3_per_atom": 37.24, "density_g_per_cm3": 4.42, "formation_energy_eV_per_atom": -2.517, "band_gap_eV": 5.94, "least_direct_gap_eV": 5.94, "magnetic_order": "none"}, "structure": {"cell": {"a": 8.484, "b": 5.161, "c": 10.206}, "sites": [["Ba", "4c", 0.2437, 0.25, 0.1048], ["Br", "4c", 0.0139, 0.25, 0.8391], ["Br", "4c", 0.1405, 0.25, 0.4207]], "relaxed_in": "B3LYP", "starting_structure": "a measured one from the Crystallography Open Database", "before_relaxation": {"space_group": "Pnma", "cell": {"a": 8.276, "b": 4.956, "c": 9.919}, "sites": [["Ba", "4c", 0.2447, 0.25, 0.1149], ["Br", "4c", 0.0284, 0.25, 0.8401], ["Br", "4c", 0.1422, 0.25, 0.4272]]}}, "measured": ["Measured at an unlisted temperature: a = 8.276 Å, b = 4.956 Å and c = 9.919 Å (Brackett et al., Journal of Physical Chemistry 67, 2132, 1963; COD 1527183). The relaxed volume is 9.8% larger. In the measured cell, the relaxed fractional coordinates put every atom within 0.12 Å of its measured place."], "notes_on_the_results": {"notes": ["Relaxed BaBr₂: space group Pnma, 12 atoms in the primitive cell, 37.24 Å³ per atom, 4.42 g/cm³", "Neighbours: Ba has 9 Br (7 at 3.34 to 3.43 and 2 at 4.07 Å). Br1 has 5 Ba (1 at 3.34, 2 at 3.43 and 2 at 4.07 Å). Br2 has 4 Ba (3 at 3.34 and 1 at 3.38 Å).", "Formation energy: −2.517 eV per atom, from bcc Ba (space group Im-3m) and solid Br₂ (space group Cmce).", "Magnetism: no moments.", "r²SCAN had relaxed the crystal to 34.57 Å³ per atom.", "Band gap (B3LYP): 5.94 eV, direct, at Γ. On this structure r²SCAN's gap is 4.99 eV, and direct."]}, "run_times": {"this_calculation": ["r²SCAN single point, 4 runs (12 atoms): from 4 s (8 k-points) to 12 s (24 k-points, spin-polarised) on 4 vCPUs (AMD EPYC), summing to 37 s.", "r²SCAN relaxation (12 atoms, 24 k-points, 4 steps): 16 s on 4 vCPUs (AMD EPYC).", "B3LYP relaxation (12 atoms, 8 k-points, 6 steps): 92 s on 16 vCPUs (AMD EPYC).", "r²SCAN single point with band energies (12 atoms, 24 k-points, bands at 57 k-points): 5 s on 16 vCPUs (AMD EPYC).", "r²SCAN single point with band energies (12 atoms, 24 k-points, bands at 4 k-points): 5 s on 4 vCPUs (AMD EPYC).", "B3LYP single point (12 atoms, 18 k-points): 27 s on 16 vCPUs (AMD EPYC).", "Together these used 37 vCPU-minutes."]}}